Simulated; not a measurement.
{"formula": "DyRuGa3", "space_group": "Pm-3m", "property": "Bader charges", "method": {"name": "r²SCAN, with Bader's analysis of the density", "program": "our DFT code", "known_error": "In our tests on ten compounds of lanthanides with 4f in the core, our DFT code's charge on the lanthanide was 0.03 to 0.08 e higher than VASP's, and no other element's differed by more."}, "notes": ["Sites are numbered by element in the order of the structure's list, and are given only where an element's atoms differ by 0.05 e or more.", "A Bader charge is not an oxidation state: in a salt it's usually smaller, and in an alloy it also counts how the atoms share the space.", "Our own script averages the atoms' charges, and gives any maximum of the density on a bond between two like atoms of a non-metal or metalloid to those atoms.", "Electrons between the atoms, as in an electride, count as an atom's unless the density has a maximum there.", "The remaining notes are on the crystal's structure and ground state.", "Dy is calculated as trivalent, with its 4f electrons held in the core, so their moment and levels are left out. Its PAW file is pslibrary's, regenerated with an added f projector that was set by agreement with VASP."], "structure": {"cell": {"a": 6.374}, "sites": [["Dy", "3c", 0, 0.5, 0.5], ["Ru", "3d", 0.5, 0, 0], ["Ga", "1b", 0.5, 0.5, 0.5], ["Ga", "8g", 0.21, 0.21, 0.21]], "relaxed_in": "r²SCAN", "starting_structure": "a calculated one from the Materials Project"}, "values": {"mean_charges_e": {"Dy": 1.49, "Ru": -0.98, "Ga": -0.17}, "charges_of_unlike_sites_e": {"Ga1": -0.63, "Ga2": -0.11}, "mean_basin_volumes_Å3": {"Dy": 15.8, "Ru": 19.7, "Ga": 17.0}}, "ground_state": {"method": "r²SCAN", "program": "our DFT code", "energy_above_hull_meV_per_atom": 3, "magnetic_order_without_4f_moments": "none"}, "run_times": {"this_property": ["Our DFT code, r²SCAN single point with Bader charges (15 atoms, 500 k-points): 45 s on 4 vCPUs (AMD EPYC)."]}}